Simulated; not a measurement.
{"formula": "K3TiS3", "space_group": "C2/m", "property": "spin–orbit splittings at the band edges", "method": {"name": "r²SCAN with spin–orbit coupling", "program": "dft", "known_error": "In our tests on 11 semiconductors with no atom heavier than tellurium, r²SCAN's split-off energies were typically 5% under the measured ones (in Carrier and Wei, arXiv:cond-mat/0403409), while its gaps are usually too narrow, and its spin splittings have had only one test against measurement (Sakano et al., arXiv:1205.3005)."}, "notes": ["The bands, and so the gap, were made self-consistent with spin–orbit coupling, with no atom moved.", "The crystal has an inversion, which with time reversal keeps every level twofold, so no band's spins are split.", "Coordinates of k are in the reciprocal axes of the conventional cell."], "caution": "The crystal's structure or ground state is in some doubt; see the notes after the results.", "structure": {"cell": {"a": 8.377, "b": 12.703, "c": 7.643, "beta": 103.81}, "sites": [["K", "4g", 0, 0.1724, 0], ["K", "4h", 0, 0.2695, 0.5], ["K", "4i", 0.39, 0, 0.1372], ["Ti", "4i", 0.1557, 0, 0.6386], ["S", "4i", 0.1133, 0, 0.3226], ["S", "8j", 0.2102, 0.3526, 0.2265]], "relaxed_in": "r²SCAN+rVV10", "starting_structure": "a calculated one from the Alexandria database"}, "values": {"r²SCAN_gap_without_the_coupling_eV": 0.75, "r²SCAN_gap_with_the_coupling_eV": 0.75, "valence_top_at": "near k = (0.49, 0.24, 0.01)", "conduction_bottom_at": "zone-boundary point k = (0, 1, 0)", "valence_spin_splitting_meV": 0, "valence_spin_splitting_coefficient_α_eV_Å": 0, "conduction_spin_splitting_meV": 0, "conduction_spin_splitting_coefficient_α_eV_Å": 0}, "ground_state": {"method": "r²SCAN+rVV10", "program": "dft", "energy_above_hull_meV_per_atom": 6, "magnetic_order": "none"}, "notes_on_the_results": {"notes": ["Without the coupling, neither edge is a threefold level that lies clear of the other bands, so no split-off energy is given.", "The remaining notes are on the crystal's structure and ground state.", "At its size, the gap in r²SCAN+rVV10 is typically 20 to 40% too narrow, by our tests, and can be under half the real one."]}, "run_times": {"this_property": ["r²SCAN single point (14 atoms, 3×3×3 k-mesh): 17 s on 4 vCPUs (Intel Xeon).", "r²SCAN single point (14 atoms, 5×5×5 k-mesh): 11 s on 16 vCPUs (Intel Xeon).", "r²SCAN single point with band energies, 2 runs (14 atoms, 4×4×4 k-mesh): 8 s (bands at 27 k-points) and 13 s (bands at 116 k-points) on 16 vCPUs (Intel Xeon).", "r²SCAN single point with band energies (14 atoms, 4×4×4 k-mesh, bands at 15 k-points): 25 s on 4 vCPUs (Intel Xeon).", "r²SCAN+SOC single point with band energies (14 atoms, 45 k-points, with a search for the band edges over many further k-points): 12 s on 16 vCPUs (AMD EPYC).", "Together these used 15 vCPU-minutes."]}}